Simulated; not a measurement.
{"formula": "Nd3InC", "space_group": "Pm-3m", "property": "orbital make-up of the electronic states", "method": {"name": "r²SCAN, with Löwdin's projections of the states", "program": "our DFT code", "known_error": "In our tests on 61 crystals, our DFT code and VASP agreed within 0.05 eV on a centre and 1 point on a share nine times in ten, but another choice of orbitals often changes a share by 10 to 60% of itself, and typically moves a centre by 0.1 eV, or by 0.3 for an early metal's d and 0.7 for a metal's p."}, "notes": ["Our DFT code projects the states on free atoms' orbitals, made orthogonal by Löwdin's method, and our own script averages over energy, so counts and shares are approximate.", "A shell's centre is the mean energy of the middle 80% of its filled states, over all its element's atoms, and its marks are the means around their 10% and 90% points. Its count includes its share of the bonds, so a formally empty shell has one too.", "Energies are from the Fermi level, and states are counted down to −17 eV. A shell may have gaps between its marks, so its centre is a mean and needn't be a level. Weight in a distant band can pull a mark far out, and the centre too.", "Densities of states are of both spins, and are converged to about 5%, except beside narrow peaks and in dips. Those at the Fermi level are averaged over about 0.1 eV, so beside a steep edge they take in its tail.", "The rest of the states lies in shells that aren't named, such as most elements' outer s, or in no orbital, as between the atoms. Most metals' empty p shells aren't projected on, so their neighbours' counts and shares take in part of that weight.", "The d shell of Nd is wide enough to take in part of the neighbours' states, so its weight in the filled states and at the Fermi level can be too high.", "These states are calculated without spin–orbit coupling, which would split In 5p.", "The remaining notes are on the crystal's structure and ground state.", "Nd is calculated as trivalent, with its 4f electrons held in the core, so their moment and levels are left out. Its PAW file is pslibrary's, regenerated with an added f projector that was set by agreement with VASP."], "caution": "The crystal's structure or ground state is in some doubt; see the notes after the results.", "structure": {"cell": {"a": 5.132}, "sites": [["Nd", "3c", 0, 0.5, 0.5], ["In", "1a", 0, 0, 0], ["C", "1b", 0.5, 0.5, 0.5]], "relaxed_in": "r²SCAN", "starting_structure": "a measured one from the Crystallography Open Database"}, "values": {"filled_shells": {"Nd 5d": {"electrons_per_atom": 2.0, "centre_eV": -1.56, "lower_mark_eV": null, "upper_mark_eV": -0.4}, "In 5s": {"electrons_per_atom": 1.2, "centre_eV": -4.95, "lower_mark_eV": -5.3, "upper_mark_eV": -4.3}, "In 5p": {"electrons_per_atom": 2.5, "centre_eV": -0.9, "lower_mark_eV": -2.1, "upper_mark_eV": -0.3}, "C 2p": {"electrons_per_atom": 3.2, "centre_eV": -1.72, "lower_mark_eV": -2.9, "upper_mark_eV": -0.6}}, "states_at_the_fermi_level_per_eV_per_atom": 0.3, "mean_states_per_eV_per_atom_in_ranges_from_the_fermi_level": {"−1.5 to 0 eV": 1.03, "−0.3 to 0 eV": 0.32, "0 to 0.3 eV": 0.36, "0 to 1.5 eV": 0.45}, "shares_at_the_fermi_level_percent": {"Nd 5d": 51, "C 2p": 24, "In 5p": 20, "the rest": 5}, "states_at_the_fermi_level_per_eV_per_atom_of_its_element": {"Nd 5d": 0.25, "In 5s": 0.004, "In 5p": 0.3, "C 2p": 0.35}}, "ground_state": {"method": "r²SCAN", "program": "our DFT code", "energy_above_hull_meV_per_atom": 0, "magnetic_order_without_4f_moments": "none"}, "notes_on_the_results": {"notes": ["Part of Nd 5d lies far down, among the s bands, which pull its lower mark down to −5.8 eV, so that isn't given as a value.", "Within 1.5 eV of the Fermi level the density of states, per eV and atom and averaged over about 0.1 eV, is highest (1.47) at −0.95 eV. It stays above half of that from −1.28 to −0.28 eV. Within 1.5 eV of the Fermi level it is lowest (0.23) at −0.05 eV.", "The remaining notes are on the crystal's structure and ground state.", "Learned potentials relaxed some other structures of this formula and put them higher, and DFT didn't calculate them, so one may still be lower."]}, "run_times": {"this_property": ["Our DFT code, r²SCAN single point with density of states (5 atoms, 7×7×7 k-mesh, 13×13×13 k-mesh for the density of states): 10 s on 4 vCPUs (AMD EPYC)."]}}